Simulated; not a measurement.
{"formula": "CdInPS", "space_group": "R3m", "property": "point defect", "of": {"defect": "P vacancy"}, "method": {"name": "HSE06 supercell at one k-point, with the atoms held where r²SCAN+rVV10 left them after a search in PBEsol, and corrected for its size", "program": "VASP 6.6.1, with our DFT code for the band gap and the permittivities, and pydefect 0.10.1 for the correction", "known_error": "Seven anion vacancies' levels were 0.5 eV from measured ones on average."}, "notes": ["Charges from +3 to −1 were calculated, in a supercell of 48 atoms whose images lie 11.0 Å apart. There, at one mean-value k-point, away from Γ, VASP relaxed 14 defect structures with PBEsol, and then, with r²SCAN+rVV10, the best at each charge that the defect held. A relaxation stops, often at its first step in the second functional, once it is predicted to gain under 4 meV more in the first or 8 meV in the second, and that gain is counted. One that runs out of steps may have up to 50 meV left. The size correction (after Kumagai and Oba) uses a static permittivity of 10.6 to 10.8 by axis.", "The remaining notes are on the crystal's structure and ground state.", "The gap in r²SCAN+rVV10 is typically 20 to 30% too narrow, by our tests."], "caution": "Some of these results are doubtful; see the notes after them.", "values": {"host_band_gap_eV": 1.58, "stable_charges": [3, 1, 0, -1], "further_charges_may_be_stable": true, "transition_levels": [{"charges": "+3/+1", "above_valence_band_eV": 0.38, "below_conduction_band_eV": 1.2}, {"charges": "+1/0", "above_valence_band_eV": 1.21, "below_conduction_band_eV": 0.37}, {"charges": "0/-1", "above_valence_band_eV": 1.33, "below_conduction_band_eV": 0.25}]}, "structure": {"cell": {"a": 4.148, "c": 20.371}, "sites": [["Cd", "3a", 0, 0, 0], ["In", "3a", 0, 0, 0.4966], ["P", "3a", 0, 0, 0.1242], ["S", "3a", 0, 0, 0.6208]], "relaxed_in": "r²SCAN+rVV10", "starting_structure": "a calculated one, made by putting other elements into a structure from the Materials Project or the Crystallography Open Database and relaxing it with the learned potential PET-OMat"}, "ground_state": {"method": "r²SCAN+rVV10", "program": "our DFT code", "energy_above_hull_meV_per_atom": 12, "magnetic_order": "none"}, "notes_on_the_results": {"notes": ["VASP then ran HSE06 on five of the defect's structures and on the perfect cell, with the atoms held. Those are the states that were stable in r²SCAN or might become so, and the hybrid hasn't tested any other charge. The valence-band top is the perfect cell's highest level, moved by r²SCAN's step from its k-point to the true top, and the gap of 1.6 eV is HSE06's by our DFT code.", "As the Fermi level rises through the gap, the defect's charge goes from +3 to +1, then 0, then −1. (+3/+1) lies 0.38 eV above the valence-band top and 1.20 eV below the conduction-band bottom. It takes more than one electron at once (negative U), and there the charge +2 lies 0.33 eV higher. (+1/0) lies 1.21 eV above the valence-band top and 0.37 eV below the conduction-band bottom. (0/−1) lies 1.33 eV above the valence-band top and 0.25 eV below the conduction-band bottom.", "Counting from the valence-band top, the study from r²SCAN+rVV10's energies, in the same gap, has (+3/+1) at 0.20 eV; (+1/0) at 1.03 eV; (0/−1) at 1.22 eV.", "At a charge of +3, its 3 nearest In (at first 2.52 Å away) move about 0.6 Å outwards, and its nearest Cd (at first 2.53 Å away) moves about 0.7 Å outwards. At a charge of +1, its 3 nearest In (at first 2.52 Å away) move by up to 0.6 Å outwards and 0.5 Å inwards, and its nearest Cd (at first 2.53 Å away) moves about 0.65 Å outwards. At a charge of 0, with one unpaired electron and 55% of the atoms' spin on two In, its 3 nearest In (at first 2.52 Å away) move by 0.3 to 0.6 Å inwards, and its nearest Cd (at first 2.53 Å away) moves about 0.65 Å outwards. At a charge of −1, its 3 nearest In (at first 2.52 Å away) move by 0.3 to 0.8 Å inwards, and its nearest Cd (at first 2.53 Å away) moves about 0.6 Å outwards.", "The study in r²SCAN has these doubts, which the hybrid hasn't tested. With the Fermi level at the valence-band top, S on P's site and a distant vacancy of S together cost 1.3 eV less, so there this vacancy may turn into such a pair.", "The charge 0 is stable by only 0.06 eV, which is within this method's error, so it may not be stable at all."]}, "run_times": {"this_property": ["Our DFT code, r²SCAN single point, 2 runs (4 atoms): 5 s (108 k-points) and 9 s (392 k-points) on 4 vCPUs (AMD EPYC).", "Our DFT code, r²SCAN single point with band energies, 2 runs (4 atoms, 108 k-points): 5 s (bands at 3 k-points) and 8 s (bands at 68 k-points) on 4 vCPUs (AMD EPYC).", "Our DFT code, HSE06 single point (4 atoms, 196 k-points): 12 s on 16 vCPUs (AMD EPYC).", "Our DFT code, r²SCAN single point with band energies (4 atoms, 196 k-points, bands at 4 k-points): 5 s on 4 vCPUs (AMD EPYC 9R45).", "Our DFT code, r²SCAN DFPT Γ-point phonons, permittivity and Born charges with their ground state (4 atoms, 256 k-points, 864-point k-mesh for the density and further k-points of its own for the field's response): 62 s on 4 vCPUs (Intel Xeon 6975P-C).", "pydefect, finite-size charge corrections, 19 runs: 2 to 4 s each on 4 vCPUs (AMD EPYC), summing to 45 s.", "Its runs, timed or not, include those on the perfect crystal, and the semilocal search for the defect's structures."]}}